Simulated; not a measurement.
{"material": "amorphous La₀.₈Nb₀.₂O₁.₇ on GaN", "family": "amorphous insulators on GaN and silicon carbide", "design": {"channel": "GaN", "host": "La", "guest": "Nb", "share": 0.2, "nitrogen": 0}, "what": "one periodic stack of amorphous La₀.₈Nb₀.₂O₁.₇ and GaN(0001), with two interfaces", "formula": "Ga120La29Nb7H18N120O70", "method": "Quenched from the melt with the learned potential PET-MAD, and partly relaxed in r²SCAN with the channel's inner planes held. The barriers use this stack's line-up, HSE06 edges for the channel, and dielectric-dependent PBE0 edges for the vibrating glass. The channel is two mirrored halves, whose backs are capped with hydrogen and face each other across a gap.", "check_against_measurements": {"summary": "Barriers for holes were compared with 18 photoemission values from three groups, mostly of simple oxides on GaN. A change of insulator within one group's values was 0.63 eV off, against 1.03 eV for predicting no change, but among the metal oxides alone it was hardly better than predicting no change. Barriers for electrons failed the same check (1.6 eV off, no better than no change), and oxynitrides, the interface's own dipole and the other properties are unchecked.", "properties": {"barrier for holes": {"bar": "missed, with an error in a change of 0.63 eV, where 0.5 was allowed and predicting no change gives 1.03", "least_change_taken_as_resolved": "0.65 eV"}}, "failed": {"barrier for electrons": "an error in a change of 1.63 eV, against a bar of 0.50 and 1.60 for predicting no change"}}, "known_limit": "Against 12 measured cases on GaN and SiC, ten of this method's conduction edges were within about 0.8 eV, as often high as low. MgO's was about 3 eV too low, and that of an oxide of Al and Ti 1.5 eV too high. So a change in the barrier for electrons between insulators was no better than predicting none.", "caveats": ["By our own rule, a cell is partly crystallised if its cations' strongest Bragg peak is over half a perfect crystal's. Glassy ones have 0.15 to 0.4 of it, and some lie between.", "The hybrid's gaps of these glasses can miss those of real films by about 2 eV either way. Silica's is 9.9 eV against a measured 8.9 (Afanas'ev and Stesmans, 2000), and MgO's barriers on GaN are 2.3 eV for holes and 0.1 for electrons, against a measured 1.2 and 2.8 (Supardan and colleagues, 2019)."], "against_photoemission": "This very pair wasn't compared. In the check's La₂O₃ on GaN, the barrier for holes is 0.97 eV below one group's measured value. This design may miss by another amount.", "quench_ps": 13.8, "partly_crystallised": false, "strongest_bragg_peak_of_the_cations": 0.462, "barriers_ev": {"electrons": 1.894, "holes": 0.38}, "r2scan_gap_at_one_k_point_ev": 2.054, "largest_force_left_ev_angstrom": 0.129, "structure_from_learned_potential": {"lattice_angstrom": [[9.567, 5.524, 0.0], [-9.567, 5.524, 0.0], [0.0, 0.0, 46.874]], "sites_fractional": [["Ga", 0.0044, 0.5007, 0.5907], ["Ga", 0.1678, 0.8256, 0.5968], ["Ga", 0.9988, 0.9961, 0.5989], ["Ga", 0.1756, 0.3404, 0.6006], ["Ga", 0.3481, 0.6677, 0.6005], ["Ga", 0.3264, 0.1565, 0.5996], ["Ga", 0.5179, 0.503, 0.5975], ["Ga", 0.6678, 0.8284, 0.5995], ["Ga", 0.503, 0.0012, 0.5995], ["Ga", 0.6681, 0.3336, 0.5995], ["Ga", 0.8111, 0.6527, 0.5983], ["Ga", 0.8354, 0.1654, 0.5976], ["N", 0.1759, 0.663, 0.5847], ["N", 0.3322, 0.9941, 0.5849], ["N", 0.1638, 0.1661, 0.5861], ["N", 0.3445, 0.4997, 0.5858], ["N", 0.5059, 0.8373, 0.5853], ["N", 0.4974, 0.3239, 0.5861], ["N", 0.6664, 0.6725, 0.581], ["N", 0.8347, 0.9989, 0.5859], ["N", 0.6707, 0.1691, 0.585], ["N", 0.8353, 0.4991, 0.5851], ["N", 0.993, 0.823, 0.587], ["N", 0.0042, 0.3328, 0.5852], ["Ga", 0.1704, 0.6682, 0.5422], ["Ga", 0.3344, 0.0002, 0.5432], ["Ga", 0.1665, 0.1669, 0.5438], ["Ga", 0.3351, 0.5004, 0.5438], ["Ga", 0.5013, 0.8341, 0.5437], ["Ga", 0.4991, 0.3317, 0.5435], ["Ga", 0.6661, 0.6679, 0.5411], ["Ga", 0.8328, 0.9987, 0.5435], ["Ga", 0.6666, 0.1666, 0.5433], ["Ga", 0.8316, 0.4998, 0.5422], ["Ga", 0.9984, 0.832, 0.5437], ["Ga", 0.0008, 0.331, 0.5424], ["N", 0.0, 0.5, 0.5295], ["N", 0.1667, 0.8333, 0.5295], ["N", 0.0, 0.0, 0.5295], ["N", 0.1667, 0.3333, 0.5295], ["N", 0.3333, 0.6667, 0.5295], ["N", 0.3333, 0.1667, 0.5295], ["N", 0.5, 0.5, 0.5295], ["N", 0.6667, 0.8333, 0.5295], ["N", 0.5, 0.0, 0.5295], ["N", 0.6667, 0.3333, 0.5295], ["N", 0.8333, 0.6667, 0.5295], ["N", 0.8333, 0.1667, 0.5295], ["Ga", 0.0, 0.5, 0.4878], ["Ga", 0.1667, 0.8333, 0.4878], ["Ga", 0.0, 0.0, 0.4878], ["Ga", 0.1667, 0.3333, 0.4878], ["Ga", 0.3333, 0.6667, 0.4878], ["Ga", 0.3333, 0.1667, 0.4878], ["Ga", 0.5, 0.5, 0.4878], ["Ga", 0.6667, 0.8333, 0.4878], ["Ga", 0.5, 0.0, 0.4878], ["Ga", 0.6667, 0.3333, 0.4878], ["Ga", 0.8333, 0.6667, 0.4878], ["Ga", 0.8333, 0.1667, 0.4878], ["N", 0.1667, 0.6667, 0.4741], ["N", 0.3333, 1.0, 0.4741], ["N", 0.1667, 0.1667, 0.4741], ["N", 0.3333, 0.5, 0.4741], ["N", 0.5, 0.8333, 0.4741], ["N", 0.5, 0.3333, 0.4741], ["N", 0.6667, 0.6667, 0.4741], ["N", 0.8333, 1.0, 0.4741], ["N", 0.6667, 0.1667, 0.4741], ["N", 0.8333, 0.5, 0.4741], ["N", 0.0, 0.8333, 0.4741], ["N", 1.0, 0.3333, 0.4741], ["Ga", 0.1667, 0.6667, 0.4324], ["Ga", 0.3333, 1.0, 0.4324], ["Ga", 0.1667, 0.1667, 0.4324], ["Ga", 0.3333, 0.5, 0.4324], ["Ga", 0.5, 0.8333, 0.4324], ["Ga", 0.5, 0.3333, 0.4324], ["Ga", 0.6667, 0.6667, 0.4324], ["Ga", 0.8333, 1.0, 0.4324], ["Ga", 0.6667, 0.1667, 0.4324], ["Ga", 0.8333, 0.5, 0.4324], ["Ga", 0.0, 0.8333, 0.4324], ["Ga", 1.0, 0.3333, 0.4324], ["N", 0.0, 0.5, 0.4187], ["N", 0.1667, 0.8333, 0.4187], ["N", 0.0, 0.0, 0.4187], ["N", 0.1667, 0.3333, 0.4187], ["N", 0.3333, 0.6667, 0.4187], ["N", 0.3333, 0.1667, 0.4187], ["N", 0.5, 0.5, 0.4187], ["N", 0.6667, 0.8333, 0.4187], ["N", 0.5, 0.0, 0.4187], ["N", 0.6667, 0.3333, 0.4187], ["N", 0.8333, 0.6667, 0.4187], ["N", 0.8333, 0.1667, 0.4187], ["Ga", 0.0, 0.5, 0.3769], ["Ga", 0.1667, 0.8333, 0.3769], ["Ga", 0.0, 0.0, 0.3769], ["Ga", 0.1667, 0.3333, 0.3769], ["Ga", 0.3333, 0.6667, 0.3769], ["Ga", 0.3333, 0.1667, 0.3769], ["Ga", 0.5, 0.5, 0.3769], ["Ga", 0.6667, 0.8333, 0.3769], ["Ga", 0.5, 0.0, 0.3769], ["Ga", 0.6667, 0.3333, 0.3769], ["Ga", 0.8333, 0.6667, 0.3769], ["Ga", 0.8333, 0.1667, 0.3769], ["N", 0.1667, 0.6667, 0.3633], ["N", 0.3333, 1.0, 0.3633], ["N", 0.1667, 0.1667, 0.3633], ["N", 0.3333, 0.5, 0.3633], ["N", 0.5, 0.8333, 0.3633], ["N", 0.5, 0.3333, 0.3633], ["N", 0.6667, 0.6667, 0.3633], ["N", 0.8333, 1.0, 0.3633], ["N", 0.6667, 0.1667, 0.3633], ["N", 0.8333, 0.5, 0.3633], ["N", 0.0, 0.8333, 0.3633], ["N", 1.0, 0.3333, 0.3633], ["H", 0.3333, 1.0, 0.3415], ["H", 0.1667, 0.1667, 0.3415], ["H", 0.3333, 0.5, 0.3415], ["H", 0.5, 0.8333, 0.3415], ["H", 0.6667, 0.6667, 0.3415], ["H", 0.6667, 0.1667, 0.3415], ["H", 0.8333, 0.5, 0.3415], ["H", 0.0, 0.8333, 0.3415], ["H", 1.0, 0.3333, 0.3415], ["Ga", 0.99, 0.4925, 0.9982], ["Ga", 0.1651, 0.8317, 0.9987], ["Ga", 0.9993, 0.9937, 0.0022], ["Ga", 0.1669, 0.3306, 0.999], ["Ga", 0.327, 0.6614, 0.9983], ["Ga", 0.332, 0.1622, 0.0103], ["Ga", 0.4969, 0.5033, 0.001], ["Ga", 0.6651, 0.8324, 0.0082], ["Ga", 0.5096, 0.0064, 0.9986], ["Ga", 0.6649, 0.3358, 0.9986], ["Ga", 0.8277, 0.6679, 0.998], ["Ga", 0.8418, 0.1669, 0.9975], ["N", 0.1608, 0.6624, 0.0123], ["N", 0.3378, 0.9968, 0.0138], ["N", 0.1648, 0.1642, 0.015], ["N", 0.3287, 0.4985, 0.0138], ["N", 0.496, 0.832, 0.0129], ["N", 0.4975, 0.3342, 0.0144], ["N", 0.6638, 0.6653, 0.0152], ["N", 0.8334, 0.9992, 0.0142], ["N", 0.6753, 0.1716, 0.0124], ["N", 0.8283, 0.5021, 0.0127], ["N", 0.9984, 0.8278, 0.0141], ["N", 0.0018, 0.3313, 0.0133], ["Ga", 0.1651, 0.6651, 0.0544], ["Ga", 0.3336, 0.9963, 0.0563], ["Ga", 0.1646, 0.1674, 0.0569], ["Ga", 0.3321, 0.4999, 0.0552], ["Ga", 0.4971, 0.8326, 0.0558], ["Ga", 0.5028, 0.336, 0.0565], ["Ga", 0.6673, 0.665, 0.0567], ["Ga", 0.8348, 0.0024, 0.0564], ["Ga", 0.6688, 0.168, 0.0545], ["Ga", 0.8335, 0.5007, 0.0545], ["Ga", 0.9997, 0.8314, 0.0553], ["Ga", 0.0002, 0.3335, 0.0548], ["N", 0.0, 0.5, 0.0691], ["N", 0.1667, 0.8333, 0.0691], ["N", 0.0, 0.0, 0.0691], ["N", 0.1667, 0.3333, 0.0691], ["N", 0.3333, 0.6667, 0.0691], ["N", 0.3333, 0.1667, 0.0691], ["N", 0.5, 0.5, 0.0691], ["N", 0.6667, 0.8333, 0.0691], ["N", 0.5, 0.0, 0.0691], ["N", 0.6667, 0.3333, 0.0691], ["N", 0.8333, 0.6667, 0.0691], ["N", 0.8333, 0.1667, 0.0691], ["Ga", 0.0, 0.5, 0.1108], ["Ga", 0.1667, 0.8333, 0.1108], ["Ga", 0.0, 0.0, 0.1108], ["Ga", 0.1667, 0.3333, 0.1108], ["Ga", 0.3333, 0.6667, 0.1108], ["Ga", 0.3333, 0.1667, 0.1108], ["Ga", 0.5, 0.5, 0.1108], ["Ga", 0.6667, 0.8333, 0.1108], ["Ga", 0.5, 0.0, 0.1108], ["Ga", 0.6667, 0.3333, 0.1108], ["Ga", 0.8333, 0.6667, 0.1108], ["Ga", 0.8333, 0.1667, 0.1108], ["N", 0.1667, 0.6667, 0.1245], ["N", 0.3333, 1.0, 0.1245], ["N", 0.1667, 0.1667, 0.1245], ["N", 0.3333, 0.5, 0.1245], ["N", 0.5, 0.8333, 0.1245], ["N", 0.5, 0.3333, 0.1245], ["N", 0.6667, 0.6667, 0.1245], ["N", 0.8333, 1.0, 0.1245], ["N", 0.6667, 0.1667, 0.1245], ["N", 0.8333, 0.5, 0.1245], ["N", 0.0, 0.8333, 0.1245], ["N", 1.0, 0.3333, 0.1245], ["Ga", 0.1667, 0.6667, 0.1662], ["Ga", 0.3333, 1.0, 0.1662], ["Ga", 0.1667, 0.1667, 0.1662], ["Ga", 0.3333, 0.5, 0.1662], ["Ga", 0.5, 0.8333, 0.1662], ["Ga", 0.5, 0.3333, 0.1662], ["Ga", 0.6667, 0.6667, 0.1662], ["Ga", 0.8333, 1.0, 0.1662], ["Ga", 0.6667, 0.1667, 0.1662], ["Ga", 0.8333, 0.5, 0.1662], ["Ga", 0.0, 0.8333, 0.1662], ["Ga", 1.0, 0.3333, 0.1662], ["N", 0.0, 0.5, 0.1799], ["N", 0.1667, 0.8333, 0.1799], ["N", 0.0, 0.0, 0.1799], ["N", 0.1667, 0.3333, 0.1799], ["N", 0.3333, 0.6667, 0.1799], ["N", 0.3333, 0.1667, 0.1799], ["N", 0.5, 0.5, 0.1799], ["N", 0.6667, 0.8333, 0.1799], ["N", 0.5, 0.0, 0.1799], ["N", 0.6667, 0.3333, 0.1799], ["N", 0.8333, 0.6667, 0.1799], ["N", 0.8333, 0.1667, 0.1799], ["Ga", 0.0, 0.5, 0.2216], ["Ga", 0.1667, 0.8333, 0.2216], ["Ga", 0.0, 0.0, 0.2216], ["Ga", 0.1667, 0.3333, 0.2216], ["Ga", 0.3333, 0.6667, 0.2216], ["Ga", 0.3333, 0.1667, 0.2216], ["Ga", 0.5, 0.5, 0.2216], ["Ga", 0.6667, 0.8333, 0.2216], ["Ga", 0.5, 0.0, 0.2216], ["Ga", 0.6667, 0.3333, 0.2216], ["Ga", 0.8333, 0.6667, 0.2216], ["Ga", 0.8333, 0.1667, 0.2216], ["N", 0.1667, 0.6667, 0.2353], ["N", 0.3333, 1.0, 0.2353], ["N", 0.1667, 0.1667, 0.2353], ["N", 0.3333, 0.5, 0.2353], ["N", 0.5, 0.8333, 0.2353], ["N", 0.5, 0.3333, 0.2353], ["N", 0.6667, 0.6667, 0.2353], ["N", 0.8333, 1.0, 0.2353], ["N", 0.6667, 0.1667, 0.2353], ["N", 0.8333, 0.5, 0.2353], ["N", 0.0, 0.8333, 0.2353], ["N", 1.0, 0.3333, 0.2353], ["H", 0.3333, 1.0, 0.257], ["H", 0.1667, 0.1667, 0.257], ["H", 0.3333, 0.5, 0.257], ["H", 0.5, 0.8333, 0.257], ["H", 0.6667, 0.6667, 0.257], ["H", 0.6667, 0.1667, 0.257], ["H", 0.8333, 0.5, 0.257], ["H", 0.0, 0.8333, 0.257], ["H", 1.0, 0.3333, 0.257], ["O", 0.6588, 0.7196, 0.7767], ["La", 0.269, 0.5848, 0.6768], ["O", 0.0757, 0.6596, 0.9139], ["O", 0.1658, 0.1355, 0.7302], ["O", 0.8517, 0.1751, 0.6385], ["O", 0.2473, 0.0729, 0.7877], ["O", 0.4864, 0.6119, 0.8488], ["La", 0.3887, 0.357, 0.7291], ["O", 0.7738, 0.2448, 0.8814], ["O", 0.2145, 0.5858, 0.8789], ["O", 0.0005, 0.9764, 0.6398], ["O", 0.9905, 0.786, 0.7418], ["O", 0.7747, 0.4922, 0.7269], ["O", 0.6742, 0.209, 0.7995], ["La", 0.1639, 0.2044, 0.6684], ["O", 0.3862, 0.4305, 0.8021], ["Nb", 0.0189, 0.1277, 0.9347], ["La", 0.3609, 0.856, 0.9317], ["La", 0.4539, 0.8067, 0.8577], ["O", 0.6851, 0.8022, 0.6381], ["O", 0.1692, 0.3055, 0.9599], ["O", 0.5395, 0.0181, 0.96], ["La", 0.7025, 0.0009, 0.7941], ["O", 0.3193, 0.6586, 0.9592], ["O", 0.1927, 0.737, 0.8328], ["La", 0.1922, 0.5829, 0.7826], ["O", 0.9451, 0.1234, 0.7004], ["O", 0.0081, 0.9981, 0.9638], ["O", 0.1434, 0.7825, 0.6362], ["O", 0.8688, 0.1502, 0.9584], ["O", 0.1805, 0.8573, 0.9604], ["O", 0.3541, 0.0175, 0.8327], ["O", 0.6609, 0.5405, 0.6263], ["O", 0.4382, 0.2988, 0.8526], ["Nb", 0.529, 0.6095, 0.8088], ["La", 0.8772, 0.1113, 0.8695], ["O", 0.9543, 0.521, 0.7865], ["O", 0.4416, 0.8441, 0.6932], ["Nb", 0.0362, 0.2641, 0.7308], ["O", 0.4554, 0.4461, 0.9046], ["La", 0.2419, 0.976, 0.7394], ["O", 0.2493, 0.8307, 0.7778], ["O", 0.1726, 0.3626, 0.7614], ["O", 0.6996, 0.8191, 0.7026], ["La", 0.9943, 0.5973, 0.7146], ["La", 0.2773, 0.0767, 0.8761], ["O", 0.3056, 0.8717, 0.8844], ["La", 0.6427, 0.6166, 0.6723], ["La", 0.5996, 0.6715, 0.9259], ["O", 0.9867, 0.4678, 0.671], ["La", 0.7994, 0.6035, 0.7727], ["O", 0.0466, 0.2704, 0.9064], ["O", 0.9336, 0.3532, 0.7325], ["O", 0.7115, 0.8996, 0.8449], ["O", 0.9509, 0.444, 0.9605], ["La", 0.6424, 0.9431, 0.6666], ["O", 0.5172, 0.8082, 0.9044], ["O", 0.2895, 0.1172, 0.6378], ["La", 0.3985, 0.2904, 0.942], ["O", 0.7059, 0.3342, 0.6393], ["Nb", 0.1988, 0.8911, 0.8098], ["O", 0.1842, 0.962, 0.6871], ["O", 0.8921, 0.1626, 0.8203], ["Nb", 0.8278, 0.3028, 0.6606], ["Nb", 0.108, 0.6878, 0.8736], ["O", 0.8043, 0.6983, 0.9606], ["O", 0.9133, 0.7255, 0.6767], ["O", 0.3854, 0.6812, 0.6383], ["O", 0.4554, 0.5763, 0.7044], ["O", 0.2197, 0.6452, 0.7322], ["La", 0.1293, 0.4851, 0.9315], ["O", 0.8896, 0.9792, 0.911], ["O", 0.4514, 0.7321, 0.8023], ["O", 0.4197, 0.3265, 0.6818], ["O", 0.0561, 0.8403, 0.8768], ["O", 0.1272, 0.4172, 0.822], ["La", 0.6766, 0.2482, 0.7428], ["O", 0.6845, 0.5747, 0.8216], ["La", 0.4762, 0.2457, 0.8062], ["Nb", 0.0645, 0.8651, 0.6575], ["O", 0.1811, 0.3704, 0.6392], ["O", 0.927, 0.565, 0.8591], ["O", 0.1788, 0.1123, 0.9202], ["O", 0.5253, 0.0275, 0.638], ["O", 0.622, 0.3195, 0.9607], ["La", 0.1057, 0.2018, 0.7999], ["O", 0.4513, 0.1593, 0.7239], ["O", 0.1815, 0.3668, 0.7037], ["O", 0.7063, 0.1995, 0.6894], ["O", 0.0095, 0.8416, 0.8133], ["O", 0.4934, 0.5091, 0.9626], ["La", 0.4886, 0.7726, 0.7333], ["O", 0.9292, 0.1045, 0.7612], ["O", 0.1278, 0.168, 0.852], ["O", 0.5761, 0.3818, 0.767], ["La", 0.9008, 0.9286, 0.7274], ["La", 0.2745, 0.4069, 0.8615], ["La", 0.6294, 0.4092, 0.8797], ["O", 0.7528, 0.6509, 0.8952], ["La", 0.9863, 0.8093, 0.9299], ["O", 0.4969, 0.2056, 0.9076], ["La", 0.4552, 0.1404, 0.6715], ["La", 0.8904, 0.3752, 0.8251], ["O", 0.6146, 0.002, 0.7512], ["La", 0.8407, 0.7682, 0.8519], ["La", 0.7129, 0.2158, 0.933]]}, "structure_after_r2scan": {"lattice_angstrom": [[9.567, 5.524, 0.0], [-9.567, 5.524, 0.0], [0.0, 0.0, 46.874]], "sites_fractional": [["Ga", 0.0028, 0.5015, 0.5918], ["Ga", 0.1684, 0.8271, 0.5968], ["Ga", 0.9975, 0.9998, 0.5988], ["Ga", 0.1743, 0.3419, 0.6001], ["Ga", 0.3484, 0.6695, 0.6003], ["Ga", 0.3244, 0.1571, 0.5998], ["Ga", 0.5176, 0.5049, 0.5986], ["Ga", 0.6677, 0.8301, 0.5991], ["Ga", 0.5008, 0.0029, 0.599], ["Ga", 0.6681, 0.3334, 0.5997], ["Ga", 0.8085, 0.6533, 0.5998], ["Ga", 0.8345, 0.1673, 0.598], ["N", 0.1746, 0.6634, 0.5847], ["N", 0.3306, 0.9959, 0.5842], ["N", 0.1637, 0.1681, 0.5854], ["N", 0.345, 0.5015, 0.5856], ["N", 0.5057, 0.8394, 0.5848], ["N", 0.4972, 0.3253, 0.5864], ["N", 0.666, 0.6724, 0.581], ["N", 0.8342, 0.0017, 0.5852], ["N", 0.6705, 0.1703, 0.5846], ["N", 0.8344, 0.5012, 0.5851], ["N", 0.9925, 0.8247, 0.5874], ["N", 0.0027, 0.3343, 0.5847], ["Ga", 0.1701, 0.6678, 0.5426], ["Ga", 0.3342, 0.0006, 0.5432], ["Ga", 0.1665, 0.1672, 0.5439], ["Ga", 0.3357, 0.5006, 0.5441], ["Ga", 0.5014, 0.8345, 0.5438], ["Ga", 0.499, 0.332, 0.5442], ["Ga", 0.6662, 0.6678, 0.5415], ["Ga", 0.8328, 0.9993, 0.5436], ["Ga", 0.6668, 0.1668, 0.5435], ["Ga", 0.8316, 0.5003, 0.5428], ["Ga", 0.9976, 0.8317, 0.5443], ["Ga", 0.0005, 0.3315, 0.5427], ["N", 0.0, 0.5, 0.5295], ["N", 0.1667, 0.8333, 0.5295], ["N", 0.0, 0.0, 0.5295], ["N", 0.1667, 0.3333, 0.5295], ["N", 0.3333, 0.6667, 0.5295], ["N", 0.3333, 0.1667, 0.5295], ["N", 0.5, 0.5, 0.5295], ["N", 0.6667, 0.8333, 0.5295], ["N", 0.5, 0.0, 0.5295], ["N", 0.6667, 0.3333, 0.5295], ["N", 0.8333, 0.6667, 0.5295], ["N", 0.8333, 0.1667, 0.5295], ["Ga", 0.0, 0.5, 0.4878], ["Ga", 0.1667, 0.8333, 0.4878], ["Ga", 0.0, 0.0, 0.4878], ["Ga", 0.1667, 0.3333, 0.4878], ["Ga", 0.3333, 0.6667, 0.4878], ["Ga", 0.3333, 0.1667, 0.4878], ["Ga", 0.5, 0.5, 0.4878], ["Ga", 0.6667, 0.8333, 0.4878], ["Ga", 0.5, 0.0, 0.4878], ["Ga", 0.6667, 0.3333, 0.4878], ["Ga", 0.8333, 0.6667, 0.4878], ["Ga", 0.8333, 0.1667, 0.4878], ["N", 0.1667, 0.6667, 0.4741], ["N", 0.3333, 1.0, 0.4741], ["N", 0.1667, 0.1667, 0.4741], ["N", 0.3333, 0.5, 0.4741], ["N", 0.5, 0.8333, 0.4741], ["N", 0.5, 0.3333, 0.4741], ["N", 0.6667, 0.6667, 0.4741], ["N", 0.8333, 1.0, 0.4741], ["N", 0.6667, 0.1667, 0.4741], ["N", 0.8333, 0.5, 0.4741], ["N", 0.0, 0.8333, 0.4741], ["N", 1.0, 0.3333, 0.4741], ["Ga", 0.1667, 0.6667, 0.4324], ["Ga", 0.3333, 1.0, 0.4324], ["Ga", 0.1667, 0.1667, 0.4324], ["Ga", 0.3333, 0.5, 0.4324], ["Ga", 0.5, 0.8333, 0.4324], ["Ga", 0.5, 0.3333, 0.4324], ["Ga", 0.6667, 0.6667, 0.4324], ["Ga", 0.8333, 1.0, 0.4324], ["Ga", 0.6667, 0.1667, 0.4324], ["Ga", 0.8333, 0.5, 0.4324], ["Ga", 0.0, 0.8333, 0.4324], ["Ga", 1.0, 0.3333, 0.4324], ["N", 0.0, 0.5, 0.4187], ["N", 0.1667, 0.8333, 0.4187], ["N", 0.0, 0.0, 0.4187], ["N", 0.1667, 0.3333, 0.4187], ["N", 0.3333, 0.6667, 0.4187], ["N", 0.3333, 0.1667, 0.4187], ["N", 0.5, 0.5, 0.4187], ["N", 0.6667, 0.8333, 0.4187], ["N", 0.5, 0.0, 0.4187], ["N", 0.6667, 0.3333, 0.4187], ["N", 0.8333, 0.6667, 0.4187], ["N", 0.8333, 0.1667, 0.4187], ["Ga", 0.0, 0.5, 0.3769], ["Ga", 0.1667, 0.8333, 0.3769], ["Ga", 0.0, 0.0, 0.3769], ["Ga", 0.1667, 0.3333, 0.3769], ["Ga", 0.3333, 0.6667, 0.3769], ["Ga", 0.3333, 0.1667, 0.3769], ["Ga", 0.5, 0.5, 0.3769], ["Ga", 0.6667, 0.8333, 0.3769], ["Ga", 0.5, 0.0, 0.3769], ["Ga", 0.6667, 0.3333, 0.3769], ["Ga", 0.8333, 0.6667, 0.3769], ["Ga", 0.8333, 0.1667, 0.3769], ["N", 0.1667, 0.6667, 0.3633], ["N", 0.3333, 1.0, 0.3633], ["N", 0.1667, 0.1667, 0.3633], ["N", 0.3333, 0.5, 0.3633], ["N", 0.5, 0.8333, 0.3633], ["N", 0.5, 0.3333, 0.3633], ["N", 0.6667, 0.6667, 0.3633], ["N", 0.8333, 1.0, 0.3633], ["N", 0.6667, 0.1667, 0.3633], ["N", 0.8333, 0.5, 0.3633], ["N", 0.0, 0.8333, 0.3633], ["N", 1.0, 0.3333, 0.3633], ["H", 0.3333, 1.0, 0.3415], ["H", 0.1667, 0.1667, 0.3415], ["H", 0.3333, 0.5, 0.3415], ["H", 0.5, 0.8333, 0.3415], ["H", 0.6667, 0.6667, 0.3415], ["H", 0.6667, 0.1667, 0.3415], ["H", 0.8333, 0.5, 0.3415], ["H", 0.0, 0.8333, 0.3415], ["H", 1.0, 0.3333, 0.3415], ["Ga", 0.9893, 0.4939, 0.9977], ["Ga", 0.1635, 0.8334, 0.9982], ["Ga", 0.9984, 0.9955, 0.0014], ["Ga", 0.1644, 0.3337, 0.9986], ["Ga", 0.3277, 0.6651, 0.9974], ["Ga", 0.3313, 0.1634, 0.0096], ["Ga", 0.4966, 0.5065, 0.0008], ["Ga", 0.666, 0.8332, 0.0073], ["Ga", 0.5093, 0.0083, 0.9981], ["Ga", 0.663, 0.3381, 0.9983], ["Ga", 0.8265, 0.6698, 0.9978], ["Ga", 0.8383, 0.1666, 0.9989], ["N", 0.1606, 0.6642, 0.012], ["N", 0.3369, 0.9982, 0.0137], ["N", 0.1644, 0.1665, 0.0145], ["N", 0.3274, 0.5011, 0.0137], ["N", 0.4973, 0.8343, 0.0127], ["N", 0.4962, 0.3362, 0.0143], ["N", 0.6632, 0.6663, 0.0156], ["N", 0.8333, 0.9997, 0.0147], ["N", 0.673, 0.1736, 0.0129], ["N", 0.8283, 0.5038, 0.0126], ["N", 0.9979, 0.8304, 0.014], ["N", 1.0, 0.3329, 0.0136], ["Ga", 0.1649, 0.6653, 0.0539], ["Ga", 0.3335, 0.9965, 0.0559], ["Ga", 0.1643, 0.1676, 0.0563], ["Ga", 0.3317, 0.5003, 0.0548], ["Ga", 0.4972, 0.8328, 0.0553], ["Ga", 0.5024, 0.3361, 0.0562], ["Ga", 0.6673, 0.6654, 0.0565], ["Ga", 0.8345, 0.0019, 0.0563], ["Ga", 0.6683, 0.1683, 0.0544], ["Ga", 0.8335, 0.5011, 0.0542], ["Ga", 0.9995, 0.8317, 0.055], ["Ga", 0.0001, 0.3341, 0.0547], ["N", 0.0, 0.5, 0.0691], ["N", 0.1667, 0.8333, 0.0691], ["N", 0.0, 0.0, 0.0691], ["N", 0.1667, 0.3333, 0.0691], ["N", 0.3333, 0.6667, 0.0691], ["N", 0.3333, 0.1667, 0.0691], ["N", 0.5, 0.5, 0.0691], ["N", 0.6667, 0.8333, 0.0691], ["N", 0.5, 0.0, 0.0691], ["N", 0.6667, 0.3333, 0.0691], ["N", 0.8333, 0.6667, 0.0691], ["N", 0.8333, 0.1667, 0.0691], ["Ga", 0.0, 0.5, 0.1108], ["Ga", 0.1667, 0.8333, 0.1108], ["Ga", 0.0, 0.0, 0.1108], ["Ga", 0.1667, 0.3333, 0.1108], ["Ga", 0.3333, 0.6667, 0.1108], ["Ga", 0.3333, 0.1667, 0.1108], ["Ga", 0.5, 0.5, 0.1108], ["Ga", 0.6667, 0.8333, 0.1108], ["Ga", 0.5, 0.0, 0.1108], ["Ga", 0.6667, 0.3333, 0.1108], ["Ga", 0.8333, 0.6667, 0.1108], ["Ga", 0.8333, 0.1667, 0.1108], ["N", 0.1667, 0.6667, 0.1245], ["N", 0.3333, 1.0, 0.1245], ["N", 0.1667, 0.1667, 0.1245], ["N", 0.3333, 0.5, 0.1245], ["N", 0.5, 0.8333, 0.1245], ["N", 0.5, 0.3333, 0.1245], ["N", 0.6667, 0.6667, 0.1245], ["N", 0.8333, 1.0, 0.1245], ["N", 0.6667, 0.1667, 0.1245], ["N", 0.8333, 0.5, 0.1245], ["N", 0.0, 0.8333, 0.1245], ["N", 1.0, 0.3333, 0.1245], ["Ga", 0.1667, 0.6667, 0.1662], ["Ga", 0.3333, 1.0, 0.1662], ["Ga", 0.1667, 0.1667, 0.1662], ["Ga", 0.3333, 0.5, 0.1662], ["Ga", 0.5, 0.8333, 0.1662], ["Ga", 0.5, 0.3333, 0.1662], ["Ga", 0.6667, 0.6667, 0.1662], ["Ga", 0.8333, 1.0, 0.1662], ["Ga", 0.6667, 0.1667, 0.1662], ["Ga", 0.8333, 0.5, 0.1662], ["Ga", 0.0, 0.8333, 0.1662], ["Ga", 1.0, 0.3333, 0.1662], ["N", 0.0, 0.5, 0.1799], ["N", 0.1667, 0.8333, 0.1799], ["N", 0.0, 0.0, 0.1799], ["N", 0.1667, 0.3333, 0.1799], ["N", 0.3333, 0.6667, 0.1799], ["N", 0.3333, 0.1667, 0.1799], ["N", 0.5, 0.5, 0.1799], ["N", 0.6667, 0.8333, 0.1799], ["N", 0.5, 0.0, 0.1799], ["N", 0.6667, 0.3333, 0.1799], ["N", 0.8333, 0.6667, 0.1799], ["N", 0.8333, 0.1667, 0.1799], ["Ga", 0.0, 0.5, 0.2216], ["Ga", 0.1667, 0.8333, 0.2216], ["Ga", 0.0, 0.0, 0.2216], ["Ga", 0.1667, 0.3333, 0.2216], ["Ga", 0.3333, 0.6667, 0.2216], ["Ga", 0.3333, 0.1667, 0.2216], ["Ga", 0.5, 0.5, 0.2216], ["Ga", 0.6667, 0.8333, 0.2216], ["Ga", 0.5, 0.0, 0.2216], ["Ga", 0.6667, 0.3333, 0.2216], ["Ga", 0.8333, 0.6667, 0.2216], ["Ga", 0.8333, 0.1667, 0.2216], ["N", 0.1667, 0.6667, 0.2353], ["N", 0.3333, 1.0, 0.2353], ["N", 0.1667, 0.1667, 0.2353], ["N", 0.3333, 0.5, 0.2353], ["N", 0.5, 0.8333, 0.2353], ["N", 0.5, 0.3333, 0.2353], ["N", 0.6667, 0.6667, 0.2353], ["N", 0.8333, 1.0, 0.2353], ["N", 0.6667, 0.1667, 0.2353], ["N", 0.8333, 0.5, 0.2353], ["N", 0.0, 0.8333, 0.2353], ["N", 1.0, 0.3333, 0.2353], ["H", 0.3333, 1.0, 0.257], ["H", 0.1667, 0.1667, 0.257], ["H", 0.3333, 0.5, 0.257], ["H", 0.5, 0.8333, 0.257], ["H", 0.6667, 0.6667, 0.257], ["H", 0.6667, 0.1667, 0.257], ["H", 0.8333, 0.5, 0.257], ["H", 0.0, 0.8333, 0.257], ["H", 1.0, 0.3333, 0.257], ["O", 0.6358, 0.7362, 0.7732], ["La", 0.263, 0.6051, 0.6759], ["O", 0.0736, 0.6714, 0.9131], ["O", 0.1477, 0.1559, 0.7273], ["O", 0.8479, 0.1768, 0.6381], ["O", 0.2357, 0.1026, 0.7877], ["O", 0.4987, 0.6446, 0.8483], ["La", 0.384, 0.3739, 0.7282], ["O", 0.75, 0.261, 0.8833], ["O", 0.2108, 0.6031, 0.8761], ["O", 0.0004, 0.9903, 0.6389], ["O", 0.9645, 0.8081, 0.739], ["O", 0.7351, 0.5219, 0.7162], ["O", 0.6589, 0.2225, 0.7959], ["La", 0.1561, 0.2149, 0.6694], ["O", 0.3763, 0.4517, 0.8042], ["Nb", 0.0059, 0.1331, 0.9347], ["La", 0.3575, 0.8737, 0.9306], ["La", 0.4447, 0.8267, 0.8567], ["O", 0.6897, 0.8096, 0.6368], ["O", 0.164, 0.3141, 0.9596], ["O", 0.5376, 0.0257, 0.9598], ["La", 0.6962, 0.0265, 0.7945], ["O", 0.323, 0.6718, 0.9584], ["O", 0.1757, 0.7609, 0.8321], ["La", 0.1774, 0.614, 0.7784], ["O", 0.9296, 0.1514, 0.6995], ["O", 0.0043, 0.004, 0.9632], ["O", 0.1552, 0.7944, 0.6359], ["O", 0.8549, 0.1437, 0.9604], ["O", 0.1741, 0.8639, 0.9602], ["O", 0.3461, 0.0411, 0.8318], ["O", 0.6579, 0.5427, 0.6273], ["O", 0.4489, 0.3226, 0.8533], ["Nb", 0.5209, 0.6349, 0.8076], ["La", 0.8734, 0.1363, 0.8685], ["O", 0.9332, 0.5451, 0.781], ["O", 0.4346, 0.8531, 0.6911], ["Nb", 0.0332, 0.2947, 0.7296], ["O", 0.4209, 0.4598, 0.9056], ["La", 0.2154, 0.9918, 0.7386], ["O", 0.2295, 0.8562, 0.7771], ["O", 0.1789, 0.3988, 0.7583], ["O", 0.6916, 0.8289, 0.7013], ["La", 0.9716, 0.6146, 0.7116], ["La", 0.2715, 0.0958, 0.8757], ["O", 0.2972, 0.8889, 0.8837], ["La", 0.6441, 0.6121, 0.6763], ["La", 0.5855, 0.6821, 0.9251], ["O", 0.9815, 0.4769, 0.6699], ["La", 0.7762, 0.6236, 0.7679], ["O", 0.0001, 0.2753, 0.9108], ["O", 0.9244, 0.3798, 0.7302], ["O", 0.7104, 0.9264, 0.8446], ["O", 0.9528, 0.4487, 0.9599], ["La", 0.6345, 0.9414, 0.664], ["O", 0.506, 0.8195, 0.9036], ["O", 0.2786, 0.1113, 0.6374], ["La", 0.3869, 0.3028, 0.9418], ["O", 0.7148, 0.3382, 0.6383], ["Nb", 0.1848, 0.9204, 0.8097], ["O", 0.1818, 0.9718, 0.6868], ["O", 0.8822, 0.1923, 0.8209], ["Nb", 0.8268, 0.3036, 0.6619], ["Nb", 0.0999, 0.7044, 0.8721], ["O", 0.7997, 0.7049, 0.9612], ["O", 0.919, 0.7356, 0.6713], ["O", 0.3914, 0.6886, 0.6376], ["O", 0.4494, 0.5885, 0.7057], ["O", 0.1985, 0.674, 0.7284], ["La", 0.134, 0.5023, 0.9296], ["O", 0.8824, 0.9883, 0.9101], ["O", 0.4407, 0.7554, 0.8029], ["O", 0.4108, 0.3319, 0.6808], ["O", 0.0434, 0.851, 0.8771], ["O", 0.1053, 0.4499, 0.8153], ["La", 0.665, 0.2577, 0.7415], ["O", 0.6822, 0.606, 0.8172], ["La", 0.4674, 0.2671, 0.8053], ["Nb", 0.0743, 0.8833, 0.6552], ["O", 0.1767, 0.3745, 0.6379], ["O", 0.9155, 0.5752, 0.859], ["O", 0.1687, 0.1358, 0.9184], ["O", 0.5167, 0.0334, 0.6369], ["O", 0.6226, 0.3273, 0.9606], ["La", 0.102, 0.2427, 0.7993], ["O", 0.4386, 0.162, 0.7245], ["O", 0.174, 0.3888, 0.7012], ["O", 0.6927, 0.2055, 0.6894], ["O", 0.0001, 0.8782, 0.815], ["O", 0.4935, 0.521, 0.9628], ["La", 0.4825, 0.7889, 0.7321], ["O", 0.93, 0.1482, 0.7614], ["O", 0.1264, 0.2059, 0.8523], ["O", 0.5664, 0.3988, 0.7647], ["La", 0.8741, 0.9585, 0.7291], ["La", 0.2948, 0.4353, 0.8618], ["La", 0.6371, 0.4073, 0.882], ["O", 0.7391, 0.6531, 0.8961], ["La", 0.9746, 0.8117, 0.9292], ["O", 0.4725, 0.2099, 0.9079], ["La", 0.4464, 0.1402, 0.6724], ["La", 0.8821, 0.4067, 0.8207], ["O", 0.6319, 0.0175, 0.7485], ["La", 0.822, 0.779, 0.8522], ["La", 0.7265, 0.23, 0.9347]]}, "definitions": "The barrier for holes is the channel's valence edge less the insulator's, and that for electrons is the insulator's conduction edge less the channel's. By our own rule, the glass's valence edge passes over one filled level for every 20 anions, which in oxides usually puts it 0.2 to 0.7 eV under the highest, and with nitrogen can put it further. Its conduction edge passes over up to as many empty levels that are spread over fewer than ten atoms.", "run_times": ["r²SCAN and HSE06 on the channel's crystal (4 atoms): 11 s on 16 vCPUs (Intel Xeon).", "melt, quench and vibrations of the glass with PET-MAD, 6 runs (92 atoms): 1,123 to 1,785 s each on 4 vCPUs (AMD EPYC, Intel Xeon).", "r²SCAN relaxation of the glass in the DFT code, 6 runs (92 atoms): 192 to 1,268 s each on 16 vCPUs (AMD EPYC, Intel Xeon).", "levels of the glass in the DFT code, once with HSE06 and twice with dielectric-dependent PBE0, 6 runs (92 atoms): 231 to 415 s each on 16 vCPUs (AMD EPYC, Intel Xeon).", "melt and quench of the insulator on the channel with PET-MAD, 10 runs (274 atoms): 575 to 4,287 s each on 16 vCPUs (AMD EPYC, Intel Xeon).", "r²SCAN relaxation of the stack in the DFT code, 10 runs (364 atoms): 432 to 1,181 s each on 16 vCPUs (AMD EPYC, Intel Xeon)."]}